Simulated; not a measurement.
{"formula": "AcH2Br", "space_group": "P-3m1", "property": "refractive index and optical absorption", "method": {"name": "r²SCAN+rVV10 by independent particles, moved to HSE06's gap, without excitons, local fields, phonons or spin–orbit coupling", "program": "dft", "known_error": "In our tests on 54 crystals with direct gaps over 1.2 eV, it missed the refractive index measured below the gap by 3% on average, while Abbe numbers were about a quarter too high, and absorption near the edge was often only half the measured."}, "notes": ["Local fields would lower the index and the absorption most for light polarised perpendicular to its layers. In our tests on four layered semiconductors, that index less the one within the layers was 0.2 to 0.6 too high, so a large birefringence may be half the real one, and a small one many times too small or of the wrong sign.", "The onsets share the error of HSE06's gap. In our tests on 150 semiconductors to which it gave 1 to 4 eV, HSE06 missed the measured gap by 0.3 eV on average, and was up to about 1 eV too narrow in ionic ones.", "The remaining notes are on the crystal's structure and ground state.", "The gap in r²SCAN+rVV10 is typically 20 to 30% too narrow, by our tests."], "caution": "Some of these results are doubtful; see the notes after them.", "values": {"refractive_index_at_long_wavelengths": 2.06, "electronic_permittivity": 4.22, "refractive_index_at_589_nm": 2.12, "refractive_index_at_589_nm_by_polarisation": {"across c": 2.14, "along c": 2.08}, "birefringence_at_long_wavelengths": 0.059, "birefringence_at_589_nm": 0.069, "abbe_number": 22, "onset_of_direct_absorption_at_1_per_μm_eV": 4.31, "onset_above_band_gap_eV": 0.61, "onset_of_direct_absorption_at_10_per_μm_eV": 4.34, "direct_absorption_at_589_nm_per_μm": 0, "efficiency_of_an_ideal_solar_cell_0.5_μm_thick_by_direct_absorption_percent": 0.0}, "structure": {"cell": {"a": 4.219, "c": 10.735}, "sites": [["Ac", "2d", "1/3", "2/3", 0.1682], ["H", "2c", 0, 0, 0.1456], ["H", "2d", "1/3", "2/3", 0.9344], ["Br", "2d", "1/3", "2/3", 0.6432]], "relaxed_in": "r²SCAN+rVV10", "starting_structure": "a calculated one from the Alexandria database"}, "ground_state": {"method": "r²SCAN+rVV10", "program": "dft", "energy_above_hull_meV_per_atom": 0, "magnetic_order": "none"}, "notes_on_the_results": {"notes": ["Every transition is moved up by 0.43 eV, which makes the least direct gap 4.31 eV, as in HSE06. The band gap in HSE06 is 3.70 eV, and without phonons nothing is absorbed between the two.", "The transition across r²SCAN+rVV10's least direct gap, at Γ, is allowed: its Kane energy 2|p|²/m is 8.73 eV, as a mean over polarisations (13 across c and 0.00 along c). That is summed over the 2 transitions within about 0.03 eV of the lowest.", "Up to 11 eV, the mean ε₂, smoothed by 0.1 eV, has peaks of 4.5 at 5.6 eV, 7.0 at 6.8 eV, 6.3 at 7.6 eV and 5.5 at 9.3 eV.", "Spin–orbit coupling, which is left out, narrows the least direct gap by 0.08 eV, and may move the onsets by as much."]}, "run_times": {"this_property": ["HSE06 single point with band energies (8 atoms, 36 k-points, bands at 3 k-points): 10 s on 16 vCPUs (AMD EPYC).", "r²SCAN+rVV10 single point with independent-particle optics, 2 runs (8 atoms, 144 k-points): 19 s (1 k-point for the optics, 42 empty bands) and 2.2 min (57 empty bands, k·p interpolation between the k-points) on 4 vCPUs (AMD EPYC).", "Together these used 13 vCPU-minutes."]}}